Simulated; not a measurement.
{"formula": "La4Ag", "space_group": "I4/mmm", "property": "orbital make-up of the electronic states", "method": {"name": "r²SCAN, with Löwdin's projections of the states", "program": "our DFT code", "known_error": "In our tests on 61 crystals, our DFT code and VASP agreed within 0.05 eV on a centre and 1 point on a share nine times in ten, but another choice of orbitals often changes a share by 10 to 60% of itself, and typically moves a centre by 0.1 eV, or by 0.3 for an early metal's d and 0.7 for a metal's p."}, "notes": ["Our DFT code projects the states on free atoms' orbitals, made orthogonal by Löwdin's method, and our own script averages over energy, so counts and shares are approximate.", "A shell's centre is the mean energy of the middle 80% of its filled states, over all its element's atoms, and its marks are the means around their 10% and 90% points. Its count includes its share of the bonds, so a formally empty shell has one too.", "Energies are from the Fermi level, and states are counted down to −12 eV, or −17 for La 5d. A shell may have gaps between its marks, so its centre is a mean and needn't be a level. Weight in a distant band can pull a mark far out, and the centre too.", "Densities of states are of both spins, and are converged to about 5%, except beside narrow peaks and in dips. Those at the Fermi level are averaged over about 0.1 eV, so beside a steep edge they take in its tail.", "The rest of the states lies in shells that aren't named, such as most elements' outer s, or in no orbital, as between the atoms. Most metals' empty p shells aren't projected on, so their neighbours' counts and shares take in part of that weight.", "The d shell of La is wide enough to take in part of the neighbours' states, so its weight in the filled states and at the Fermi level can be too high.", "The f shell of La is empty in the free atom, so its count is mixed in from other states, and its weight in the filled states and at the Fermi level depends much on the projection.", "The remaining notes are on the crystal's structure and ground state.", "r²SCAN can give a metal moments that are too large, or that the real one lacks, and can choose the wrong order."], "structure": {"cell": {"a": 3.82, "c": 23.528}, "sites": [["La", "4e", 0, 0, 0.1947], ["La", "4e", 0, 0, 0.419], ["Ag", "2a", 0, 0, 0]], "relaxed_in": "r²SCAN", "starting_structure": "a calculated one from the Alexandria database"}, "values": {"filled_shells": {"La 5d": {"electrons_per_atom": 2.3, "centre_eV": -1.0, "lower_mark_eV": -2.6, "upper_mark_eV": -0.3}, "La 4f": {"electrons_per_atom": 0.1, "centre_eV": -0.72, "lower_mark_eV": -2.7, "upper_mark_eV": -0.1}, "Ag 4d": {"electrons_per_atom": 9.7, "centre_eV": -4.99, "lower_mark_eV": -5.2, "upper_mark_eV": -4.8}}, "states_at_the_fermi_level_per_eV_per_atom": 0.85, "mean_states_per_eV_per_atom_in_ranges_from_the_fermi_level": {"−1.5 to 0 eV": 1.24, "−0.3 to 0 eV": 0.89, "0 to 0.3 eV": 0.91, "0 to 1.5 eV": 1.49}, "shares_at_the_fermi_level_percent": {"La 5d": 76, "La 4f": 9, "Ag 4d": 1, "the rest": 14}, "states_at_the_fermi_level_per_eV_per_atom_of_its_element": {"La 5d": 0.81, "La 4f": 0.093, "Ag 4d": 0.051}}, "ground_state": {"method": "r²SCAN", "program": "our DFT code", "energy_above_hull_meV_per_atom": 0, "magnetic_order": "ferromagnetic"}, "notes_on_the_results": {"notes": ["Within 1.5 eV of the Fermi level the density of states, per eV and atom and averaged over about 0.1 eV, is highest (2.71) at the upper end of that range. Within 1.5 eV of the Fermi level it is lowest (0.83) at −0.05 eV."]}, "run_times": {"this_property": ["Our DFT code, r²SCAN single point with density of states (5 atoms, 10×10×10 k-mesh, 17×17×17 k-mesh for the density of states, spin-polarised): 55 s on 16 vCPUs (AMD EPYC)."]}}